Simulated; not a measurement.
{"material": "amorphous Si₈₉La₁₁ oxide", "nominal_atomic_percent": {"La": 3.74, "O": 66.04, "Si": 30.22}, "how_its_cells_were_made": "The learned potential PET-MAD-S 1.6 cooled 6 melts of about 101 atoms (starting temperature 4100 to 4400 K) at 90 to 97 K/ps, with its pressure corrected to DFT's, to 45% of their starting temperature, and then to 300 K in a few ps. VASP, in r²SCAN+rVV10 without spin, then relaxed each glass's atoms and volume at 0 K. Springs kept the hot anions from pairing. So fast a quench leaves more disorder than a real glass has, and the composition may really crystallise or unmix.", "cell": "Number 3 of 6. One cell's values scatter about the glass's.", "atoms_in_the_cell": {"La": 4, "O": 66, "Si": 30}, "structure": {"method": "A learned potential's quench, last relaxed in r²SCAN+rVV10 by our DFT code.", "cubic_cell_side_angstrom": 11.251, "positions_angstrom": {"La": [[1.71, 4.21, 4.91], [2.92, 1.13, 2.86], [4.96, 1.68, 11.09], [10.74, 10.43, 3.73]], "O": [[1.15, 6.2, 9.12], [5.08, 1.78, 2.44], [3.6, 10.46, 7.47], [8.55, 10.27, 0.47], [8.95, 7.68, 0.51], [10.96, 2.07, 9.27], [8.65, 6.69, 3.94], [1.82, 9.8, 0.06], [7.12, 1.01, 1.22], [7.6, 5.7, 10.91], [11.24, 8.32, 10.13], [7.35, 7.56, 6.83], [10.62, 9.24, 1.86], [0.81, 2.66, 7.04], [10.5, 5.42, 2.53], [6.24, 9.7, 5.87], [7.62, 0.96, 6.39], [3.78, 10.87, 1.38], [0.74, 6.51, 0.62], [5.73, 0.58, 7.98], [2.82, 2.39, 0.63], [4.33, 11.12, 9.97], [4.81, 7.49, 6.41], [3.66, 2.92, 4.51], [8.74, 9.78, 7.26], [1.39, 0.11, 6.4], [9.52, 0.61, 2.38], [5.43, 4.89, 0.74], [6.5, 10.95, 3.46], [1.8, 3.5, 9.56], [0.98, 7.75, 6.88], [10.04, 6.02, 10.09], [4.12, 8.55, 11.04], [9.19, 1.52, 11.1], [0.74, 1.89, 4.57], [2.18, 1.14, 8.64], [6.24, 4.24, 4.18], [7.49, 2.1, 3.6], [6.34, 7.69, 4.31], [5.63, 2.92, 6.35], [8.99, 4.18, 4.28], [2.89, 7.57, 4.6], [10.16, 0.69, 6.27], [1.73, 5.09, 2.9], [4.27, 9.75, 4.12], [1.27, 9.96, 8.66], [7.68, 4.24, 1.97], [4.19, 5.2, 5.19], [6.8, 6.71, 1.99], [5.12, 0.67, 5.39], [8.94, 0.63, 8.67], [3.05, 8.46, 2.1], [10.87, 10.94, 10.35], [2.65, 6.0, 6.85], [5.37, 9.04, 8.78], [4.92, 6.41, 9.78], [4.87, 3.62, 9.83], [10.52, 8.61, 5.03], [9.81, 7.3, 7.26], [8.24, 7.84, 9.25], [3.05, 5.02, 11.14], [1.84, 10.13, 3.7], [3.05, 7.88, 8.67], [10.87, 5.96, 5.18], [8.15, 8.89, 2.67], [0.74, 3.98, 0.74]], "Si": [[4.41, 7.94, 9.58], [7.49, 7.51, 3.19], [8.84, 0.16, 7.14], [7.62, 3.7, 3.51], [5.54, 10.53, 4.68], [0.21, 6.74, 10.35], [6.21, 8.09, 5.87], [0.41, 1.36, 6.05], [6.91, 5.38, 1.09], [8.67, 6.82, 10.45], [6.03, 1.34, 6.57], [2.94, 8.94, 3.64], [4.81, 10.59, 8.57], [3.67, 6.65, 5.7], [8.55, 8.2, 7.69], [9.78, 5.57, 3.96], [4.59, 5.0, 10.58], [10.86, 7.46, 6.04], [2.12, 3.68, 11.17], [0.71, 9.76, 10.17], [8.69, 0.54, 1.04], [3.23, 9.46, 0.8], [4.97, 3.73, 5.04], [0.66, 5.29, 1.71], [2.13, 11.0, 7.8], [9.14, 9.03, 1.34], [9.99, 0.94, 9.85], [1.92, 7.0, 7.96], [1.15, 2.38, 8.66], [6.52, 1.15, 2.73]]}}, "density": {"method": "The volume that VASP's r²SCAN+rVV10 gave after the learned potential's quench.", "known_error": "It was 4% from the measured density (root mean square) in 45 oxide glasses and dense films.", "g_per_cm3": 2.86}, "thermal_conductivity": {"method": "Calculated by the harmonic theory of Allen and Feldman, in r²SCAN+rVV10 without spin, by our plane-wave PAW DFT code. That relaxed the cell's atoms again at its volume, to 0.003 eV/Å, and found its force constants by perturbation theory, at 500 eV and Γ. They were interpolated to 4×4×4 wavevectors, with the long-ranged forces of the Born charges. A mode's diffusivity sums its couplings to the others by the heat flux, and we gave that sum's delta function a Gaussian's standard deviation of 1.5 meV, which is four spacings of the lower half of the modes. The modes have Bose–Einstein statistics, and the structure is frozen at every temperature. Anharmonicity, the long free paths of sound waves, any electrons' heat and a film's interfaces are left out.", "known_error": "It usually reads low, and it failed its check on films. For about 55 bulk oxide glasses at room temperature, it gave a median 0.8 of the measured value, and 0.65 to 1.1 for eight in ten. About a quarter of those were measured as diffusivities, which we multiplied by our own heat capacities. For 19 oxide and nitride films the median was 0.8 too, but that range was 0.5 to 1.6, and it predicted the changes between one laboratory's films no better than assuming none. In–Zn and In–Ga–Zn oxides read 0.45 to 0.75, and no oxide of Hf or Zr could be checked. Other temperatures are nearly unchecked, and the cold values can be much lower still, as Si₃N₄'s was at 100 K.", "at_300_k_w_per_m_k": 0.775, "along_x_y_and_z_at_300_k_w_per_m_k": [0.769, 0.71, 0.844], "by_temperature_w_per_m_k": {"100 K": 0.377, "150 K": 0.527, "200 K": 0.634, "250 K": 0.714, "300 K": 0.775, "400 K": 0.859, "500 K": 0.913, "600 K": 0.949}}, "dielectric_response": {"method": "Perturbation theory in r²SCAN+rVV10 by our DFT code, on a shifted 2×2×2 mesh, with the ions' part from the harmonic modes at Γ. One soft mode can dominate that part in a cell.", "known_error": "These weren't themselves checked against measurements. In 356 oxide cells both constants were a median 2% above those of a method in VASP, whose static constant erred by about 25% against measured oxides. That one was 1.6 to 1.8 times too high for five of nine films with much La or Zr, and only 0.4 to 0.6 of the four highest measured constants, those of Nb₂O₅, SrTa₂O₆, LaLuO₃ and a bismuth borate.", "electronic_dielectric_constant": 2.44, "static_dielectric_constant": 5.86, "mean_born_charges_e": {"La": 3.69, "O": -1.71, "Si": 3.26}}, "run_times": ["r²SCAN+rVV10 relaxation, perturbation theory with a field and Allen–Feldman sums in our DFT code (100 atoms): 437 s on 16 vCPUs (AMD EPYC)."]}